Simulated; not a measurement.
{"formula": "SrNiO3", "space_group": "P6_3mc", "property": "Raman spectrum", "method": {"name": "harmonic modes at Γ, from force constants and Born charges by perturbation theory in r²SCAN+U, and Raman tensors by perturbation theory in r²SCAN, with Placzek's formula for a powder's areas at 532 nm and 300 K, off resonance", "program": "The DFT code, with our own scripts for the modes, their symmetries and their areas", "known_error": "In our tests on 40 insulators, half of 110 measured Raman lines were met within 1.4%, and nine in ten within 7%; the line of largest area was the one that is measured strongest in 8 of 10 crystals (whose spectra we took from memory), and no efficiency was set against a measured one."}, "notes": ["Strongest means of largest area. Widths aren't calculated, and a narrow line may stand taller.", "Only a few kinds of bond are examined in naming a mode's motion, so it may also stretch others.", "Stability away from Γ wasn't calculated.", "The remaining notes are on the crystal's structure and ground state.", "In a compound of low-spin Fe, Co or Ni without moments, the gap in r²SCAN+U can be too wide as well as too narrow."], "caution": "Some of these results are doubtful; see the notes after them.", "values": {"lines_allowed_by_symmetry": 12, "strongest_line_cm-1": 666, "strongest_line_percent_of_area": 57, "strongest_line_efficiency_1e-9_per_cm_per_sr": 2000, "total_efficiency_1e-9_per_cm_per_sr": 3500, "lines": [{"frequency_cm-1": 72, "symmetry": "A1", "area_percent_of_strongest": 7, "kinetic_energy_and_motion": "Sr 55%, Ni 25%, O 20%"}, {"frequency_cm-1": 142, "symmetry": "E2", "area_percent_of_strongest": 3, "kinetic_energy_and_motion": "Sr 100%"}, {"frequency_cm-1": 151, "symmetry": "E1", "area_percent_of_strongest": "<1", "kinetic_energy_and_motion": "Sr 55%, Ni 24%, O 21%"}, {"frequency_cm-1": 302, "symmetry": "E2", "area_percent_of_strongest": "<1", "kinetic_energy_and_motion": "Ni 65%, O 35%"}, {"frequency_cm-1": 348, "symmetry": "E2", "area_percent_of_strongest": 3, "kinetic_energy_and_motion": "O 99%"}, {"frequency_cm-1": 433, "symmetry": "E1", "area_percent_of_strongest": 1, "kinetic_energy_and_motion": "O 92%"}, {"frequency_cm-1": 453, "symmetry": "E1", "area_percent_of_strongest": 34, "kinetic_energy_and_motion": "O 99%; stretches Ni–O"}, {"frequency_cm-1": 472, "symmetry": "E2", "area_percent_of_strongest": "<1", "kinetic_energy_and_motion": "O 66%, Ni 34%; stretches Ni–O"}, {"frequency_cm-1": 498, "symmetry": "A1", "area_percent_of_strongest": 2, "kinetic_energy_and_motion": "O 55%, Ni 45%; stretches Ni–O"}, {"frequency_cm-1": 558, "symmetry": "E2", "area_percent_of_strongest": 24, "kinetic_energy_and_motion": "O 100%; stretches Ni–O"}, {"frequency_cm-1": 635, "symmetry": "E1", "area_percent_of_strongest": 1, "kinetic_energy_and_motion": "O 63%, Ni 37%; stretches Ni–O"}, {"frequency_cm-1": 666, "symmetry": "A1", "area_percent_of_strongest": 100, "kinetic_energy_and_motion": "O 100%; stretches Ni–O"}], "optical_modes_by_where_symmetry_allows_them": {"Raman": "5E2", "Raman and infrared": "3A1 + 4E1", "neither Raman nor infrared": "A2 + 4B1 + B2"}, "mean_electronic_permittivity": 5.57}, "structure": {"cell": {"a": 5.386, "c": 4.765}, "sites": [["Sr", "2b", "1/3", "2/3", 0], ["Ni", "2a", 0, 0, 0.1888], ["O", "6c", 0.1532, 0.8468, 0.4371]], "relaxed_in": "r²SCAN+U (U = 2.4 eV on Ni)", "starting_structure": "a calculated one from the Alexandria database"}, "ground_state": {"method": "r²SCAN+U", "program": "dft", "energy_above_hull_meV_per_atom": 16, "magnetic_order": "none"}, "notes_on_the_results": {"notes": ["In the vibration at 666 cm⁻¹, with the largest move of an atom taken as 0.1 Å, the first-order changes of length include +0.08 Å for Ni–O (1.86 to 1.87 Å long) and −0.07 to 0.00 Å for Sr–O (2.68 to 3.17 Å long, and changing most at 2.68).", "With a least direct gap of only 1.91 eV in r²SCAN, the Raman strengths are rough, and in our test a gap of 1.2 eV gave ZnO the wrong strongest line. They grow fast as a gap narrows, so any error in the gap shows in them, and a laser of 2.33 eV that is near the real gap, or above it, gives other strengths, by resonance.", "Polar modes are given at their transverse frequencies, with only the Raman area that is scattered within about 15 cm⁻¹ of those. Their longitudinal and oblique waves scatter at other frequencies, up to 686 cm⁻¹, and are left out of the lines, the total and the shares.", "The remaining notes are on the crystal's structure and ground state.", "The crystal lies 16 meV per atom above another structure of this formula, one from our own calculations in space group Pnma."]}, "run_times": {"this_property": ["r²SCAN+U DFPT Γ-point phonons, permittivity and Born charges with their ground state (10 atoms, 150 k-points, 6×6×6 k-mesh for the field's response in a reduced basis, 10×10×10 k-mesh for the sum of the electric susceptibility): 4.0 min on 16 vCPUs (AMD EPYC).", "r²SCAN DFPT Raman tensors and χ⁽²⁾ with their ground state (10 atoms, 5×5×5 k-mesh, further k-points of its own for the field's response): 32 s on 16 vCPUs (AMD EPYC).", "r²SCAN single point, 2 runs (10 atoms): 7 s (5×5×5 k-mesh) and 10 s (392 k-points) on 4 vCPUs (AMD EPYC).", "r²SCAN single point with band energies, 2 runs (10 atoms, 392 k-points): 14 s (bands at 24 k-points) and 17 s (bands at 70 k-points) on 4 vCPUs (AMD EPYC).", "Together these used 76 vCPU-minutes."]}}